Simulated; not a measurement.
{"formula": "Mn4Co8Al3Ge", "space_group": "R-3m", "property": "Bader charges", "method": {"name": "r²SCAN, with Bader's analysis of the density", "program": "our DFT code", "known_error": "In our tests on over 100 crystals, our DFT code's and VASP's mean charges of an element differed by 0.01 e in the median, and by about 0.3 e at most, in perchlorates, where our DFT code's match a calculation with all the electrons."}, "notes": ["Sites are numbered by element in the order of the structure's list, and are given only where an element's atoms differ by 0.05 e or more.", "A Bader charge is not an oxidation state: in a salt it's usually smaller, and in an alloy it also counts how the atoms share the space.", "Our own script averages the atoms' charges, and gives any maximum of the density on a bond between two like atoms of a non-metal or metalloid to those atoms.", "Electrons between the atoms, as in an electride, count as an atom's unless the density has a maximum there.", "The remaining notes are on the crystal's structure and ground state.", "r²SCAN puts the magnetic metals Cr, Fe and Co too low in energy beside many of their compounds, so one that has been made can seem unstable, most of all where that element is among its competing phases.", "r²SCAN can give a metal moments that are too large, or that the real one lacks, and can choose the wrong order."], "caution": "The crystal's structure or ground state is in some doubt; see the notes after the results.", "values": {"mean_charges_e": {"Mn": 0.47, "Co": -0.96, "Al": 1.94, "Ge": -0.07}, "charges_of_unlike_sites_e": {"Mn1": 0.5, "Mn2": 0.44, "Co1": -1.19, "Co2": -0.49, "Co3": -1.2, "Co4": -0.94}, "mean_basin_volumes_Å3": {"Mn": 10.4, "Co": 13.9, "Al": 5.3, "Ge": 13.0}}, "structure": {"cell": {"a": 4.007, "c": 39.257}, "sites": [["Mn", "6c", 0, 0, 0.1242], ["Mn", "6c", 0, 0, 0.375], ["Co", "6c", 0, 0, 0.0625], ["Co", "6c", 0, 0, 0.1871], ["Co", "6c", 0, 0, 0.3125], ["Co", "6c", 0, 0, 0.438], ["Al", "3a", 0, 0, 0], ["Al", "6c", 0, 0, 0.2502], ["Ge", "3b", 0, 0, 0.5]], "relaxed_in": "r²SCAN", "starting_structure": "a guess, made by putting other elements into another crystal's structure, and relaxing or resizing it with learned potentials"}, "ground_state": {"method": "r²SCAN", "program": "our DFT code", "energy_above_hull_meV_per_atom": 3, "magnetic_order": "ferromagnetic", "kind_of_order_is_decided_in_this_method": false}, "notes_on_the_results": {"notes": ["The remaining notes are on the crystal's structure and ground state.", "The magnetic order is undecided, since the lowest states are too close to rank with confidence."]}, "run_times": {"this_property": ["Our DFT code, r²SCAN single point with Bader charges (16 atoms, 1,352 k-points, spin-polarised): 1.7 min on 16 vCPUs (AMD EPYC)."]}}